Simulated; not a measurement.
{"material": "amorphous SiO₂/largely crystalline HfO₂ with an oxide layer of Sm, at 10.9×10¹⁴ cations/cm²", "family": "thinner and thicker dipole layers between amorphous silica and largely crystalline hafnia", "design": {"dopant": "Sm", "codopant": null, "share": 50, "cations": 12}, "added_cations_1e14_per_cm2": {"Sm": 10.88}, "method": "Learned potentials made this structure. NEP89 quenched the two films, and PET-MAD relaxed them, and then, with every mass set to 25 u, melted the middle of the stack at 5000 K, held it at 3200 K for 4.5 ps, cooled it to 1400 K in 9 ps and then to 100 K, and relaxed it. r²SCAN in our DFT code at 500 eV (PAW, Γ point, dipole correction) then relaxed it for up to 12 steps, towards 0.12 eV/Å. Atoms tagged 0 stayed where the potentials put them, and those tagged 2 moved as one body. The undoped stacks' and crystalline oxides' values were calculated beforehand in our DFT code, with the same PAW files. A threshold shift is the vacuum step of a blank, which is the same stack with a layer of HfO₂, less this stack's. The learned potential is poor for open 4f shells, so it melted Y in place of Sm, and only the DFT relaxation tells the two apart. There Sm is trivalent, with its 4f electrons held in the core, so their levels are left out of the gap. The blank's layer has as many cations as this one. What HSE06 adds to the blank is taken from a blank with eight. No cell was tested for whether bonds still join the silica to the hafnia.", "check_against_measurements": "At this dose the method failed its check. With La, Al and Y, mean shifts from the blank were 0.37 V off, where predicting no shift gives 0.29, though the three came out in the measured order. From the stack with no layer, which wasn't the check's zero, they were 0.20 V off. The measured values were interpolated or scaled from other doses, and the other elements and quantities are unchecked at this one. No measured shift was compared for Sm.", "limits": "There is no silicon channel, gate metal or fixed charge, and the layer was put at the interface by hand. The potentials have no explicit long-range electrostatics. PET-MAD's energies favour large dipoles more than r²SCAN's do, so it probably exaggerates differences between layers. The slab's free faces can set its gap. The melt's height is fixed by an assumed volume for each oxide, which the added thickness mostly repeats.", "note": "This is one small glass. Its step scatters from glass to glass by 0.6 to 1.2 V, depending on the layer, so only the mean of many is a prediction. A state's shares are as our DFT code divides it among the atoms, and another division would give other shares.", "caution": "Some of these results are doubtful; see the notes after them.", "zero_of_the_shifts": "The blank only adds HfO₂ to HfO₂, which should shift nothing, yet its vacuum step lies 0.41 ± 0.05 V from that of the stack with no layer, for an unknown cause. So the zero of these shifts is unsure by about that much, and those from the blank were mostly more negative than the measured ones.", "threshold_shift_of_all_cells_V": {"mean": -0.687, "standard_error": 0.083, "cells": 125, "mean_from_the_stack_with_no_layer": -0.275}, "r2SCAN": {"vacuum_step_hafnia_less_silica_eV": -0.668, "slab_gap_eV": 3.816, "highest_filled_state_shares": {"Si": 0.0, "O": 0.94, "Hf": 0.01, "Sm": 0.05}, "lowest_empty_state_shares": {"Si": 0.01, "O": 0.58, "Hf": 0.09, "Sm": 0.31}, "threshold_shift_V": -1.303, "largest_force_left_eV_per_angstrom": 0.231, "dopants": {"Sm": {"effective_coordination_number": 5.32, "oxygen_bond_angstrom": 2.315, "share_of_its_oxygens_on_Si": 0.34, "share_of_its_oxygens_on_Hf": 0.43}}, "Si_O_Si_bridges": 45, "oxygens_on_one_Si": 7, "O_O_bonds": 0}, "structure_from_the_learned_potentials": {"cell_angstrom": [10.5, 10.5, 31.0], "elements": "Si O Si O O Si Si O Si O O O O Si O Si O O O O Si O Si O O Si Si Si O O O O Si O O Si O O O Si O O O Si O Si O O O O O O O Si Si O O O O O O O Si Si Si O Si O O Si O O O Hf O O O Hf Hf O Hf O O O O O O O O O O Hf O O O Hf O O O Hf O O O O O Hf O O O Hf O Hf O Hf Hf O Hf O O O O O Hf Hf O Hf Hf O O O Hf O Hf Hf O O Hf O O O Hf O Hf Hf Sm O O Sm O Sm Sm O O O O Sm O O Sm Sm O O Sm Sm O Sm O Sm O O O O Sm O", "tags": "000011000110111111111010000111101010110101001101010011001110000000001100122111212212122122211111112122112221221221221211122211112212211221222111111111111111111111111111111111", "positions_angstrom": [[4.75, 7.036, 8.796], [2.42, 5.132, 6.05], [0.911, 1.338, 6.315], [9.968, 1.146, 5.546], [6.738, 8.253, 13.684], [7.492, 5.796, 9.495], [4.015, 5.354, 6.428], [6.361, 6.863, 9.006], [9.177, 10.267, 5.979], [10.384, 8.349, 10.081], [6.878, 2.703, 12.329], [8.077, 5.046, 8.149], [1.072, 4.346, 12.65], [3.598, 0.612, 10.735], [6.968, 4.722, 10.645], [3.115, 8.159, 10.821], [2.522, 4.937, 10.766], [9.926, 7.166, 12.563], [4.367, 0.725, 9.316], [2.316, 8.551, 9.474], [1.503, 4.71, 9.548], [4.184, 5.686, 8.037], [7.617, 9.423, 12.983], [8.884, 2.545, 8.261], [4.571, 6.675, 5.64], [6.017, 2.934, 6.403], [1.333, 4.062, 6.644], [6.205, 1.415, 11.67], [2.261, 7.23, 11.811], [7.128, 5.086, 13.441], [2.055, 1.064, 10.683], [9.097, 10.41, 7.619], [0.023, 3.547, 11.725], [2.568, 8.235, 5.659], [4.562, 1.473, 11.757], [8.727, 3.839, 7.288], [0.647, 10.083, 12.43], [6.749, 1.223, 10.136], [7.56, 3.459, 6.198], [9.342, 7.759, 11.197], [10.188, 4.301, 6.651], [6.49, 0.092, 12.585], [1.618, 2.688, 5.809], [0.97, 7.788, 9.012], [1.002, 6.179, 9.069], [0.564, 0.702, 11.279], [4.386, 8.223, 7.736], [0.06, 1.992, 12.198], [6.209, 0.022, 7.655], [9.968, 0.716, 10.053], [0.701, 8.116, 7.477], [10.209, 9.089, 5.459], [0.245, 3.824, 10.165], [2.365, 5.528, 12.45], [6.171, 10.5, 6.025], [0.667, 1.459, 7.915], [8.592, 6.621, 10.311], [3.837, 5.185, 12.975], [4.369, 7.296, 10.329], [5.818, 1.536, 5.564], [7.659, 10.104, 5.449], [1.819, 3.884, 8.165], [4.148, 8.184, 6.113], [5.887, 1.155, 8.765], [1.2, 8.951, 6.173], [4.926, 4.071, 6.011], [9.696, 1.158, 8.505], [5.078, 9.391, 5.524], [9.096, 4.149, 12.211], [7.449, 4.22, 12.132], [1.77, 10.483, 6.185], [5.759, 2.565, 7.974], [9.324, 6.62, 19.574], [4.243, 2.561, 25.127], [0.243, 9.565, 23.538], [4.037, 4.366, 21.682], [3.609, 9.599, 11.438], [5.302, 9.497, 21.544], [6.909, 7.811, 24.024], [1.565, 4.389, 18.086], [4.246, 6.06, 25.125], [3.1, 0.812, 25.548], [9.37, 0.863, 21.796], [5.542, 7.81, 25.496], [1.362, 7.837, 21.854], [0.245, 6.063, 23.538], [5.493, 9.564, 23.54], [6.657, 7.879, 21.849], [0.29, 4.311, 25.493], [8.019, 2.561, 23.735], [8.021, 6.062, 23.733], [2.511, 4.298, 20.01], [4.12, 7.906, 21.228], [9.098, 2.311, 19.626], [6.465, 9.809, 19.898], [5.201, 5.988, 21.409], [1.602, 9.594, 19.948], [1.395, 0.849, 21.865], [8.349, 4.312, 25.546], [10.396, 6.188, 21.41], [5.49, 2.562, 23.54], [3.101, 7.812, 25.547], [9.662, 3.664, 15.477], [9.315, 7.896, 21.708], [0.24, 2.56, 23.535], [9.495, 2.56, 25.123], [3.099, 4.312, 25.551], [6.535, 4.403, 17.973], [5.541, 4.31, 25.496], [9.498, 9.56, 25.126], [6.624, 0.819, 21.974], [9.494, 6.06, 25.123], [0.293, 0.812, 25.495], [7.737, 4.149, 19.641], [1.658, 4.312, 24.022], [2.771, 9.562, 23.736], [2.603, 0.954, 20.063], [5.494, 6.061, 23.539], [9.093, 9.667, 19.873], [7.15, 8.024, 18.05], [1.342, 4.224, 21.792], [8.352, 0.813, 25.55], [4.245, 9.562, 25.125], [6.908, 0.812, 24.025], [6.663, 6.108, 19.968], [0.099, 9.552, 21.425], [7.909, 7.94, 20.06], [6.567, 4.27, 21.782], [2.768, 2.562, 23.737], [2.772, 6.06, 23.736], [5.201, 2.644, 21.402], [5.541, 0.813, 25.497], [1.658, 0.811, 24.021], [2.587, 7.727, 19.711], [4.164, 8.158, 18.42], [8.02, 9.562, 23.742], [1.66, 7.811, 24.022], [4.143, 0.634, 21.323], [8.351, 7.809, 25.55], [0.292, 7.813, 25.494], [6.907, 4.311, 24.022], [9.319, 4.394, 21.18], [7.943, 0.816, 20.405], [10.428, 2.625, 21.394], [1.689, 8.403, 13.735], [3.899, 5.826, 19.621], [0.336, 0.969, 16.653], [10.388, 0.526, 14.55], [1.545, 7.799, 17.927], [7.852, 4.689, 16.224], [5.265, 9.883, 18.003], [3.77, 2.683, 19.881], [6.597, 2.409, 19.923], [9.084, 4.425, 18.092], [1.196, 2.44, 19.784], [1.709, 9.794, 16.933], [3.293, 0.355, 18.256], [2.685, 10.249, 14.969], [0.057, 2.836, 17.698], [10.11, 5.508, 14.074], [6.225, 6.407, 15.893], [5.927, 9.761, 16.002], [7.662, 8.222, 15.872], [5.327, 6.424, 13.847], [9.172, 6.469, 15.97], [4.689, 9.928, 14.236], [3.915, 8.051, 13.93], [0.157, 6.148, 17.889], [8.318, 8.985, 11.598], [0.32, 9.057, 15.3], [8.482, 10.047, 14.189], [1.335, 6.111, 19.981], [5.509, 6.371, 18.034], [1.643, 6.211, 13.938]]}, "structure_after_r2SCAN": {"cell_angstrom": [10.5, 10.5, 31.0], "elements": "Si O Si O O Si Si O Si O O O O Si O Si O O O O Si O Si O O Si Si Si O O O O Si O O Si O O O Si O O O Si O Si O O O O O O O Si Si O O O O O O O Si Si Si O Si O O Si O O O Hf O O O Hf Hf O Hf O O O O O O O O O O Hf O O O Hf O O O Hf O O O O O Hf O O O Hf O Hf O Hf Hf O Hf O O O O O Hf Hf O Hf Hf O O O Hf O Hf Hf O O Hf O O O Hf O Hf Hf Sm O O Sm O Sm Sm O O O O Sm O O Sm Sm O O Sm Sm O Sm O Sm O O O O Sm O", "tags": "000011000110111111111010000111101010110101001101010011001110000000001100122111212212122122211111112122112221221221221211122211112212211221222111111111111111111111111111111111", "positions_angstrom": [[4.75, 7.036, 8.796], [2.42, 5.132, 6.05], [0.911, 1.338, 6.315], [9.968, 1.146, 5.546], [6.8, 8.395, 13.474], [7.493, 5.807, 9.474], [4.015, 5.354, 6.428], [6.361, 6.863, 9.006], [9.177, 10.267, 5.979], [10.341, 8.399, 9.983], [6.698, 2.802, 12.346], [8.077, 5.046, 8.149], [1.015, 4.338, 12.557], [3.543, 0.628, 10.649], [6.912, 4.74, 10.591], [3.091, 8.185, 10.831], [2.508, 4.962, 10.745], [9.862, 7.387, 12.494], [4.373, 0.69, 9.274], [2.307, 8.557, 9.473], [1.499, 4.722, 9.53], [4.184, 5.686, 8.037], [7.546, 9.608, 12.738], [8.884, 2.545, 8.261], [4.571, 6.675, 5.64], [6.017, 2.934, 6.403], [1.333, 4.062, 6.644], [6.07, 1.539, 11.608], [2.248, 7.25, 11.812], [7.18, 5.203, 13.342], [2.003, 1.057, 10.543], [9.097, 10.41, 7.619], [-0.004, 3.524, 11.63], [2.568, 8.235, 5.659], [4.422, 1.58, 11.672], [8.727, 3.839, 7.288], [0.597, 10.037, 12.269], [6.722, 1.356, 10.125], [7.56, 3.459, 6.198], [9.27, 7.886, 11.094], [10.188, 4.301, 6.651], [6.317, 0.17, 12.416], [1.618, 2.688, 5.809], [0.97, 7.788, 9.012], [0.983, 6.185, 9.06], [0.54, 0.688, 11.193], [4.386, 8.223, 7.736], [0.108, 1.988, 12.13], [6.209, 0.022, 7.655], [9.892, 0.734, 10.042], [0.701, 8.116, 7.477], [10.209, 9.089, 5.459], [0.226, 3.824, 10.085], [2.3, 5.541, 12.448], [6.171, 10.5, 6.025], [0.667, 1.459, 7.915], [8.578, 6.634, 10.312], [3.758, 5.188, 12.99], [4.37, 7.347, 10.332], [5.818, 1.536, 5.564], [7.659, 10.104, 5.449], [1.819, 3.884, 8.165], [4.148, 8.184, 6.113], [5.887, 1.155, 8.765], [1.2, 8.951, 6.173], [4.926, 4.071, 6.011], [9.696, 1.158, 8.505], [5.078, 9.391, 5.524], [9.022, 4.038, 12.064], [7.388, 4.252, 12.071], [1.77, 10.483, 6.185], [5.759, 2.565, 7.974], [9.289, 7.166, 19.262], [4.109, 3.041, 24.81], [0.108, 10.045, 23.221], [3.935, 4.819, 21.379], [3.581, 9.65, 11.412], [5.182, 9.893, 21.216], [6.774, 8.291, 23.707], [1.483, 4.811, 17.815], [4.111, 6.54, 24.809], [2.965, 1.292, 25.232], [9.257, 1.334, 21.552], [5.408, 8.29, 25.179], [1.266, 8.362, 21.504], [0.11, 6.543, 23.221], [5.359, 10.044, 23.223], [6.554, 8.35, 21.55], [0.156, 4.791, 25.176], [7.884, 3.041, 23.418], [7.887, 6.542, 23.416], [2.389, 4.774, 19.734], [3.978, 8.271, 21.182], [8.953, 2.806, 19.421], [6.471, 10.233, 19.66], [5.091, 6.442, 21.119], [1.462, 10.073, 19.535], [1.292, 1.288, 21.546], [8.215, 4.791, 25.229], [10.254, 6.666, 21.103], [5.356, 3.042, 23.223], [2.967, 8.292, 25.231], [9.501, 3.677, 15.285], [9.203, 8.392, 21.43], [0.105, 3.04, 23.218], [9.36, 3.04, 24.806], [2.964, 4.792, 25.234], [6.285, 4.854, 17.818], [5.406, 4.79, 25.179], [9.363, 10.04, 24.81], [6.469, 1.302, 21.672], [9.36, 6.54, 24.806], [0.158, 1.292, 25.178], [7.534, 4.59, 19.392], [1.524, 4.792, 23.705], [2.637, 10.042, 23.419], [2.47, 1.445, 19.748], [5.359, 6.541, 23.222], [9.045, 10.174, 19.577], [7.163, 8.504, 17.756], [1.215, 4.687, 21.519], [8.217, 1.293, 25.234], [4.111, 10.042, 24.808], [6.774, 1.291, 23.708], [6.588, 6.616, 19.695], [-0.019, 10.05, 21.111], [7.822, 8.428, 19.764], [6.457, 4.684, 21.416], [2.634, 3.042, 23.42], [2.638, 6.54, 23.419], [5.078, 3.063, 21.08], [5.407, 1.293, 25.18], [1.523, 1.291, 23.704], [2.51, 8.173, 19.621], [4.202, 8.959, 18.602], [7.886, 10.042, 23.425], [1.525, 8.291, 23.705], [4.047, 1.034, 20.904], [8.216, 8.289, 25.233], [0.158, 8.293, 25.177], [6.773, 4.791, 23.705], [9.187, 4.907, 20.898], [7.845, 1.268, 20.168], [10.283, 3.133, 21.126], [1.336, 8.44, 13.767], [3.769, 6.36, 19.373], [0.004, 1.191, 16.62], [10.352, 0.878, 14.454], [1.788, 8.045, 17.691], [7.564, 4.896, 15.996], [5.211, 10.702, 17.78], [3.642, 3.151, 19.592], [6.434, 2.774, 19.561], [8.887, 4.87, 17.856], [1.069, 2.932, 19.552], [1.538, 10.13, 16.952], [3.109, 1.019, 17.883], [2.146, 10.6, 14.722], [-0.115, 3.209, 17.48], [9.889, 5.494, 13.886], [6.136, 6.696, 15.648], [5.689, 10.203, 15.721], [7.902, 8.614, 15.593], [5.239, 6.69, 13.64], [9.053, 6.616, 15.67], [4.311, 10.301, 14.042], [3.701, 8.287, 13.994], [0.106, 6.594, 17.535], [8.22, 9.122, 11.347], [-0.157, 9.162, 15.411], [8.446, 10.347, 13.835], [1.23, 6.545, 19.747], [5.363, 7.002, 17.739], [1.515, 6.195, 13.882]]}, "notes_on_the_results": {"known_limit": "Where our DFT code holds a lanthanide's 4f shell in the core, it uses pslibrary's PAW files with an added f projector. That projector was set by agreement with VASP, so a repeat in VASP isn't wholly independent. "}, "run_times": ["melt and quench of 2 cells with the learned potential PET-MAD, 64 runs (174 atoms): 2,109 to 6,602 s each on 4 vCPUs (AMD EPYC, Intel Xeon).", "r²SCAN relaxation in our DFT code, 126 runs (174 atoms): 210 to 1,578 s each on 16 vCPUs (AMD EPYC, Intel Xeon).", "HSE06 single point in our DFT code, 4 runs (174 atoms): 785 to 1,140 s each on 16 vCPUs (AMD EPYC, Intel Xeon)."]}